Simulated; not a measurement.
{"formula": "RbK2CeCl6", "space_group": "P2_1/c", "property": "relaxed structure and formation energy", "method": {"name": "r²SCAN+U (U = 1 eV on Ce)", "program": "dft", "known_error": "On oxides and halides of Ce and uranium in our tests, it missed measured formation enthalpies by 0.04 eV per atom on average."}, "notes": ["A learned potential took the relaxation's first steps, and DFT finished it. No distortion of lower symmetry was looked for, except any that an order of spins or orbitals brings, so the crystal may be unstable against one.", "The hull is built from a list of measured and predicted phases of these elements, in the same method. Most of those were relaxed by a learned potential and then loosely by DFT, which in a few left the potential's cell as it was.", "The energies of the metals with a U, and of O₂, F₂ and Cl₂, each have a shift that is fitted to measured formation enthalpies.", "A label such as Cl1 counts that element's sites, in the structure's order.", "The formation energy is relative to bcc Rb, bcc K, Ce's fitted energy and Cl₂'s fitted energy.", "The electrons with a U may settle in several states, and this is the lowest that a search found in this cell. The moment on Ce is the spin alone, without the orbital moment, which opposes the spin and is usually larger.", "In our tests on UO₂, CeO₂ and CeF₃, the gap in r²SCAN+U was about 1 to 3 eV too narrow (against the measured gaps in Chen and Kaltsoyannis, J. Phys. Chem. C 126, 11426, 2022; Lukens et al., Chemical Science, 2023; and Itoh et al., Journal of Luminescence, 2009).", "r²SCAN+U can choose the wrong magnetic order, or give one to a crystal that really has none."], "caution": "Some of these results are doubtful; see the notes after them.", "structure": {"cell": {"a": 7.584, "b": 8.233, "c": 12.934, "beta": 122.66}, "sites": [["Rb", "2a", 0, 0, 0], ["K", "4e", 0.2051, 0.0682, 0.7289], ["Ce", "2d", 0.5, 0, 0.5], ["Cl", "4e", 0.151, 0.1671, 0.4542], ["Cl", "4e", 0.2412, 0.7278, 0.4021], ["Cl", "4e", 0.415, 0.0883, 0.2707]], "relaxed_in": "r²SCAN+U (U = 1 eV on Ce)", "before_relaxation": {"source": "a calculated one from the Alexandria database", "space_group": "P2_1/c", "cell": {"a": 7.693, "b": 8.196, "c": 13.472, "beta": 124.03}, "sites": [["Rb", "2a", 0, 0, 0], ["K", "4e", 0.2148, 0.0723, 0.7435], ["Ce", "2d", 0.5, 0, 0.5], ["Cl", "4e", 0.1466, 0.1764, 0.4347], ["Cl", "4e", 0.2484, 0.7226, 0.4126], ["Cl", "4e", 0.4195, 0.0726, 0.276]]}}, "values": {"formation_energy_eV_per_atom": -2.431, "energy_above_hull_meV_per_atom": 34, "band_gap_eV": 2.18, "gap_is_direct": true, "least_direct_gap_eV": 2.18, "density_g_per_cm3": 2.52, "volume_Å3_per_atom": 33.99, "magnetic_order": "ferromagnetic", "kind_of_order_is_decided_in_this_method": false, "net_moment_μB_per_formula_unit": 1.0, "dimensions_of_bonding": 3, "is_polar": false, "nearest_neighbours_Å": {"Ce–Cl": 2.75, "K–Cl": 3.12, "Rb–Cl": 3.15}, "neighbours": {"Rb": "6 Cl (2 at 3.15, 2 at 3.29 and 2 at 3.31 Å) [RbCl₆ octahedron, angles 77 to 103°]", "K": "7 Cl at 3.12 to 3.83 Å [1 more Cl at 4.53 Å]", "Ce": "6 Cl (2 at 2.75, 2 at 2.77 and 2 at 2.79 Å) [CeCl₆ octahedron, angles 87 to 93°]", "Cl1": "1 Ce at 2.75 Å, 3 K (1 at 3.12, 1 at 3.45 and 1 at 3.83 Å) and 1 Rb at 3.15 Å", "Cl2": "1 Ce at 2.79 Å, 2 K at 3.22 and 3.31 Å and 1 Rb at 3.31 Å", "Cl3": "1 Ce at 2.77 Å, 2 K at 3.15 Å and 1 Rb at 3.29 Å"}, "lowest_mixture_of_other_formulas": [{"formula": "K2CeCl5", "space_group": "Pnma", "share_of_atoms": 0.4, "formation_energy_eV_per_atom": -2.52, "structure_is_from": "the Materials Project"}, {"formula": "Rb2CeCl5", "space_group": "Pnma", "share_of_atoms": 0.4, "formation_energy_eV_per_atom": -2.529, "structure_is_from": "the Materials Project"}, {"formula": "KCl", "space_group": "Fm-3m", "share_of_atoms": 0.2, "formation_energy_eV_per_atom": -2.226, "structure_is_from": "the Materials Project"}], "energy_above_that_mixture_meV_per_atom": 34}, "notes_on_the_results": {"notes": ["Another structure of this formula, one from the Materials Project in space group Fm-3m, lies 127 meV per atom above the crystal.", "The magnetic order is undecided, since the lowest states are too close to rank with confidence. The spins lie 7.6 Å or more apart and hardly couple, so they would be paramagnetic at all but the lowest temperatures.", "Occupations of the f shells' natural orbitals, out of 1 for each spin, with U = 1 eV on Ce: Ce, majority 1.00, 0.03 × 3, 0.01 × 3 and minority 0.02 × 3, 0.01 × 3, 0.00.", "The band gap is direct, at the zone-boundary point k = (0, 0.5, 0.5). Both edges of the gap belong to the majority spin. The valence bands are as high at Γ, to within 0.01 eV. Here k is in the reciprocal axes of the conventional cell."]}, "run_times": {"relaxation_and_ground_state": ["The learned potential PET-MAD, first guess at the structure, which DFT may not use (20 atoms): 9 s on 4 vCPUs (AMD EPYC).", "r²SCAN+U single point, 12 runs (spin-polarised): from 22 s (20 atoms, 18 k-points, light settings) to 3.6 min (40 atoms, 32 k-points) on 16 vCPUs, summing to 14 min.", "r²SCAN+U single point, 4 runs (20 atoms, light settings): from 40 s (8 k-points, spin-polarised) to 2.2 min (16 k-points, spin-polarised) on 4 vCPUs (Intel Xeon), summing to 4.6 min.", "r²SCAN+U single point (40 atoms, 32 k-points, spin-polarised): 6.0 min on 32 vCPUs (Intel Xeon).", "r²SCAN+U search for the lowest filling of the orbitals, 2 runs (20 atoms, 4 k-points, spin-polarised, light settings): 74 s to 4.5 min each on 4 vCPUs (Intel Xeon).", "r²SCAN+U relaxation (20 atoms, 18 k-points, spin-polarised, 9 steps): 3.9 min on 16 vCPUs (Intel Xeon).", "r²SCAN+U single point with band energies, 2 runs (20 atoms, 64 k-points, spin-polarised): 95 s (bands at 36 k-points) and 1.7 min (bands at 68 k-points) on 16 vCPUs (Intel Xeon).", "Together these used 9.6 vCPU-hours."]}}